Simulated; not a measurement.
{"step": "TaI5* → TaI4* + I*", "covered_by": "I*, 10 in the cell, or 6.5 a nm²", "face": "TaSi₂(10-12)", "about": "Part of a network of reactions for the thermal atomic layer deposition of TaSi2 on itself. The slab was cut from the crystal at rev-vdW-DF2's lattice (a = 4.800, c = 6.586 Å), and is 7.6 Å thick, with its lowest 52% of atoms held and Si outermost. In rev-vdW-DF2 it had the lowest surface energy of 24 endings of 6 low-index faces that aren't polar, each in its smallest cell, at chemical potentials midway between those of the film's equilibria with its two neighbouring solids. In rev-vdW-DF2's tests of this slab with Cl, CO and an adatom, a finer k-mesh than the energies' moved an energy of adsorption by up to 0.009 eV (0.6%), a wider cell (where the site was the same) by 0.01 eV (0.7%), and more held layers by 0.06 eV (3.8%), where the percentages are of those energies' mean size.", "method": "Plane-wave PAW DFT in our DFT code. rev-vdW-DF2 made the structures and vibrations, from starts that learned potentials proposed, and r²SCAN+rVV10, optB88-vdW and RPBE are single points on those structures. optB88-vdW is close kin to rev-vdW-DF2, so their agreement shows little. RPBE has no dispersion, so it binds large fragments too weakly, to the slab and to each other. A star marks what is adsorbed. Energies are electronic, with no zero-point energy unless they say so. PET-MAD ran with D3 dispersion. The slab is Ta27Si60, with its lowest 45 atoms held, in a cell of 1.53 nm² by 30 Å, with a dipole correction. Its k-mesh is 2×2 shifted for structures and 3×3 shifted for energies, which are extrapolated from a Gaussian smearing of 0.2 eV. Each energy had a search for lower electronic states. rev-vdW-DF2's also tested for a magnet, and the other methods have spin only where it found one. In a bond or a structure the slab's atoms are marked (s) and the layer's (l), and z is from the slab's highest atom under the layer alone. Atoms count as bonded within 1.22 times the sum of their covalent radii plus 0.1 Å, and hollows of different stacking aren't told apart. Wavenumbers are with the slab held still, so by the reduced mass the stretch of a bond to one of its atoms is too low, by up to about half where that atom is much the lighter. The layer is held still too, so the stretch of a heavy atom's bond to one of its light atoms can be several times too low. The layer's copies are spectators, and whatever the equation names is added to them. Every structure has that same count, which stay whole on the slab but are arranged anew, and its energy is taken against the layer alone, as its own search arranged it, which needn't be the lowest way. What is added can squeeze the spectators into the rest of a small cell, which can cost more than on a wide face at this coverage. Only a metal atom that is added, bare or in a complex, may bond to spectators, and not if one of its ligands is their like. Any other bond to one counts as another species, and so as another step. Whether such a layer would form, or last at a process's temperature, isn't tested here. Each reactant and product is at its lowest found, in a cell of its own with the whole layer. But TaI5* was sought by landing the free molecule, so a lower form may lie behind a barrier. A path may pass through such a form, and the values still count from the given one.", "the_layer_alone_in_rev-vdW-DF2": {"copies_by_their_bonds": {"I to 1 Si and 1 Ta": 5, "I to 1 Si": 4, "I to 1 Ta": 1}, "it_rebuilds_the_face": "It moves atoms of the slab by up to about 0.8 Å."}, "search": "The learned potential PET-MAD began 36 scans and 80 guesses with the bonds half made, tried tops in 112 further arrangements of the spectators, and refined the lowest. A further search put DFT's top on the clean face among the spectators. DFT tried only the lowest few paths, and a lower one may exist. Moves between sites, of the spectators too, are taken to be faster than the step.", "known_errors": ["Against 15 barriers of small molecules on Ru, Rh, Ir and NiAl, derived from measurements (three are those of functionals that match molecular beams, one of them RPBE), the mean absolute error was 0.41 eV (46% of the mean size) in rev-vdW-DF2, 0.50 (55%) in r²SCAN+rVV10, 0.35 (39%) in optB88-vdW and 0.16 (18%) in RPBE. On average rev-vdW-DF2 put the 7 from the gas 0.56 eV (77%) too low, the 5 splittings on the surface 0.29 eV (31%) too low and the 3 recombinations 0.28 eV (22%) too high. In rev-vdW-DF2, 29 differences between them of over 0.2 eV (0.87 on average) were 58% off, and 86% had the right sign. So rev-vdW-DF2 missed our pass mark (0.2 eV and 25%, with differences under 50% off and 85% right in sign). RPBE met it. Trends between faces are barely tested. No measured case had a halogen, a precursor or a large ligand, or was on Mo or a silicide.", "In all 26 whole reactions that were checked against tabulated enthalpies (of metal halides, carbonyls and RuO₄), all four methods put the way from the gaseous precursor to the film too far uphill, by a mean 1.6 to 1.9 eV a molecule (47% to 57% of the mean size). Their spread doesn't show this error, and how it's shared among the steps is unknown.", "That check is of clean faces. Among spectators only two values were checked, water's binding among O on Ru and CO's barrier to burning among O on Rh (with 0.44 of a layer, against the measured 0.5), and the mean absolute error was 0.18 eV (20% of the mean size) in rev-vdW-DF2, 0.33 (37%) in r²SCAN+rVV10, 0.18 (21%) in optB88-vdW and 0.27 (30%) in RPBE. These are too few for a pass.", "A lower arrangement may exist. A fragment that is no step's reactant has seldom had such a start.", "Of 161 random states and tops on covered faces, a search twice as long from another seed found one lower by over 0.1 eV for 29 (18%), by 1.12 eV at most, and only a higher one for 25. It found one for 1 of the 2 that had none.", "In 14 random cases with no spin in the narrower cells, VASP's r²SCAN+rVV10 gave the saddles' heights over their two ends within 0.008 eV of this program's on average (1.0% of their mean size), and 0.04 eV at worst."], "outcome": "The top is a saddle that was converged on DFT's forces, with a negative curvature along its mode. DFT relaxations from its two sides gave the structures before and after it. Those could stop at 0.05 eV/Å, so either may be a shelf and no true minimum.", "top_above_the_reactants_eV": {"covered": {"rev-vdW-DF2": 1.22, "r²SCAN+rVV10": 1.37, "optB88-vdW": 1.21, "RPBE": 1.07, "range": "0.30 eV, 25% of their mean size (0.16 eV without RPBE)"}, "clean": {"rev-vdW-DF2": 0.16, "r²SCAN+rVV10": 0.17, "optB88-vdW": 0.12, "RPBE": 0.13}}, "top_above_the_free_molecule_eV": {"covered": {"rev-vdW-DF2": 0.51, "r²SCAN+rVV10": 0.57, "optB88-vdW": 0.27, "RPBE": 1.52, "range": "1.25 eV, 174% of their mean size (0.30 eV without RPBE)", "signs": "agree"}, "clean": {"rev-vdW-DF2": -2.68, "r²SCAN+rVV10": -2.73, "optB88-vdW": -2.49, "RPBE": -0.68}}, "rates": {"about": "By transition-state theory, at kT/h over the highest in free energy of the top and the two sides, with no tunnelling, diffusion or count of equivalent paths. Where two fragments meet, a constant is per site, and is to be multiplied by both coverages. The adsorbate's atoms vibrate harmonically on a rigid slab, with imaginary modes and those under 50 cm⁻¹ raised to that, which understates the entropy of what is loosely bound. They leave out the layer's own vibrations and the entropy of its arrangements. The products apart have no energy here, so no rise to them is counted.", "°C": [200, 300, 400], "forward": {"rev-vdW-DF2_zero_point_change_to_the_top_eV": -0.01, "rev-vdW-DF2_prefactor_over_the_top_at_300_°C_per_s": "1.0e+13", "log10_rate_constant_per_s": {"rev-vdW-DF2": [0.1, 2.4, 3.9], "r²SCAN+rVV10": [-1.5, 1.1, 2.9], "optB88-vdW": [0.2, 2.5, 4.0], "RPBE": [1.7, 3.7, 5.1], "range": [3.2, 2.6, 2.2], "range_without_RPBE": [1.7, 1.4, 1.1]}}, "from_the_gas": {"about": "Of an ideal gas that is trapped at every collision, and then either leaves or takes this step, on 15 sites a nm². It assumes a free way to where the path begins, which may be a ready hole in the layer, so the real chance may be orders of magnitude lower.", "collisions_per_site_and_s_at_10_Pa": [2800.0, 2600.0, 2400.0], "log10_chance_per_collision_if_the_way_in_is_free": {"rev-vdW-DF2": [-10.9, -9.7, -8.9], "r²SCAN+rVV10": [-11.5, -10.2, -9.3], "optB88-vdW": [-8.4, -7.6, -7.1], "RPBE": [-21.6, -18.6, -16.4], "range": [13.2, 11.0, 9.3], "range_without_RPBE": [3.1, 2.6, 2.2]}}}, "in_rev-vdW-DF2": {"apart": {"TaI5*": "it lies clear of the slab", "I*": "I to 1 Si and 2 Ta"}, "along_the_path": {"before": {"eV_against_the_top_on_the_structures_mesh": -1.1, "parting_Ta1–I5_Å": 2.72, "bonded": "it lies clear of the slab"}, "top": {"eV_against_the_top_on_the_structures_mesh": 0.0, "parting_Ta1–I5_Å": 4.49, "bonded": "it lies clear of the slab"}, "after": {"eV_against_the_top_on_the_structures_mesh": -0.13, "parting_Ta1–I5_Å": 5.65, "bonded": "it lies clear of the slab"}}, "at_the_top": {"bonds_to_the_slab_Å": "none, and the nearest contact is 5.26 Å", "own_bonds_Å": {"Ta1–I2": 2.57, "Ta1–I3": 2.59, "Ta1–I4": 2.59, "Ta1–I6": 2.6}, "bader_charge_e": -0.03, "bader_charges_e": {"Ta1": 1.61, "I2": -0.25, "I3": -0.26, "I4": -0.28, "I5": -0.53, "I6": -0.3}, "work_function_eV": {"the_layer_alone": 4.92, "with_it": 4.63}, "wavenumbers_cm-1": "27i 6 6 12 17 19 25 27 39 47 51 53 59 62 172 225 230 234", "to_the_nearest_spectators_Å": ["I5–I(l) 3.54", "I2–I(l) 3.88", "I3–I(l) 4.04"], "structure_Å": "Ta1 0.00 0.00 6.13; I2 1.39 1.88 5.06; I3 1.31 -2.23 5.92; I4 -2.25 -0.33 4.90; I5 -1.80 4.02 5.27; I6 -0.40 0.53 8.64; I(l) -2.85 2.76 2.13; I(l) 0.19 0.24 1.76; I(l) 0.72 -4.25 2.47"}}, "notes": ["TaI5* is bound differently on the clean face (Ta to 5 Si and 2 Ta; I to 1 Si (×2); I to 1 Ta (×2)), so the two faces' values are of unlike states.", "On the clean face, the saddle's mode hardly changes the reacting Ta–I distance, so it's mainly another motion, such as a turn, a slide or an approach to the slab.", "The two faces' tops are bound in unlike ways, so their difference includes a change of path.", "In RPBE the reactant lies above the free molecule at this structure, so barriers and rates from that state mean little there."], "doubts": ["Some of these results are doubtful; see the notes after them."], "notes_on_the_results": {"doubts": ["TaI5*, with the layer, moves an atom of the slab by about 0.81 Å, so it doesn't simply lie on the face as that was cut.", "In rev-vdW-DF2 2 of 5 starts of TaI5* didn't stay as they were. The lowest of those bonded to a spectator, or changed or pushed off one, 0.04 eV below the given state, which may be short-lived.", "On PET-MAD 16 of 112 starts of TaI5* broke up, so it may split where it reaches the slab, as most of those starts put it in a ready hole in the layer. Its state is only the lowest that stayed whole.", "In rev-vdW-DF2 1 of 5 starts of TaI5* on the clean face didn't stay as they were. The lowest of those became TaI4* + I*, 0.22 eV above the given state, which may be short-lived.", "I* on the clean face moves an atom of the slab by 1.39 Å, so it doesn't simply lie on the face as that was cut.", "The top, with the layer, moves an atom of the slab by about 0.8 Å, so it doesn't simply lie on the face as that was cut.", "Past the top one product has yet to bond to the surface. DFT didn't follow the rest of the way, so the barrier may be too low."]}, "run_times": ["a search for a fragment's layers with the learned potential PET-MAD (103 atoms): 1,424 s on 16 vCPUs (AMD EPYC).", "anneals by molecular dynamics, and relaxations with a learned potential, and not DFT (97 atoms): 120 s on one shared H100.", "relaxations with a learned potential, and not DFT (97 atoms): 1 s on one shared H100.", "rev-vdW-DF2 relaxation of a slab in our DFT code, 4 runs (97 atoms): 125 to 141 s each on 16 vCPUs (AMD EPYC).", "rev-vdW-DF2 single point on a slab in our DFT code, with a search for lower electronic states, 4 runs (97 to 103 atoms): 55 to 718 s each on 16 vCPUs (AMD EPYC, Intel Xeon).", "a search for a fragment's poses with the learned potential PET-MAD (93 atoms): 1,154 s on 16 vCPUs (AMD EPYC).", "a search for a step's saddles with the learned potential PET-MAD, 3 runs (93 to 103 atoms): 524 to 2,502 s each on 16 vCPUs (AMD EPYC, Intel Xeon).", "a search for a fragment's poses among spectators with the learned potential PET-MAD (103 atoms): 808 s on 16 vCPUs (Intel Xeon).", "rev-vdW-DF2 search for a saddle and its ends in our DFT code, with the learned potential PET-MAD choosing the steps (103 atoms): 1,519 s on 16 vCPUs (Intel Xeon).", "r²SCAN+rVV10 single point on a slab in our DFT code, with a search for lower electronic states, 2 runs (97 to 103 atoms): 277 to 381 s each on 16 vCPUs (AMD EPYC).", "optB88-vdW single point on a slab in our DFT code, with a search for lower electronic states, 2 runs (97 to 103 atoms): 95 to 331 s each on 16 vCPUs (AMD EPYC, Intel Xeon).", "RPBE single point on a slab in our DFT code, with a search for lower electronic states, 2 runs (97 to 103 atoms): 64 to 89 s each on 16 vCPUs (AMD EPYC).", "rev-vdW-DF2 force constants of an adsorbate by finite differences in our DFT code (103 atoms): 1,174 s on 16 vCPUs (Intel Xeon)."]}